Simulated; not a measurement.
{"formula": "HfTa4Mo5", "space_group": "P4/mmm", "property": "optical response and colour of a metal", "method": {"name": "r²SCAN", "program": "dft", "known_error": "In our tests on 21 metals, its reflectance near 633 nm missed the measured one by 4 percentage points in the median, but by 19 to 28 in copper, TiN and AuAl₂, and in an earlier test by 38 in VN."}, "notes": ["The spectrum is that of independent particles, without local fields or spin–orbit coupling. The free electrons' damping isn't calculated, but taken as 0.1 eV. The transitions between bands are smeared by 0.1 eV, and their lifetimes, which would smooth peaks and dips, are left out.", "A reflectance is a flat surface's at normal incidence, and the colour is that of its mirror reflection in daylight. They and ε are means over polarisations. The film is free-standing and has that mean ε, and the sunlight is AM1.5G. The sphere is far smaller than the wavelength, and a value for a range is a mean over photon energy. The dip is the lowest clear local minimum from 390 to 750 nm, and its place is only rough.", "The lowest plasmon is taken as the first energy at which ε₁ rises through zero with an ε₂ under 2, or under 5 if that zero is sharp. The strongest peak of energy loss can lie far higher. Over 8 eV ε₁ often grazes zero, so the plasmon can be many eV wide, and another zero could have counted. Its energy hasn't been tested against measurement."], "structure": {"cell": {"a": 3.228, "c": 16.241}, "sites": [["Hf", "1a", 0, 0, 0], ["Ta", "2g", 0, 0, 0.2031], ["Ta", "2g", 0, 0, 0.4014], ["Mo", "1d", 0.5, 0.5, 0.5], ["Mo", "2h", 0.5, 0.5, 0.107], ["Mo", "2h", 0.5, 0.5, 0.3026]], "relaxed_in": "r²SCAN", "starting_structure": "a calculated one from the Alexandria database"}, "values": {"unscreened_plasma_energy_of_free_electrons_eV": 6.9, "least_unscreened_plasma_energy_over_polarisations_eV": 5.84, "polarisation_of_plasmon_and_onset": "across c", "lowest_plasmon_eV": 14.77, "interband_onset_eV": null, "reflectance_percent": {"450 nm": 47, "550 nm": 50, "633 nm": 53, "650 nm": 55}, "permittivity_at_633_nm": {"ε1": -3.0, "ε2": 15}, "dip_in_reflectance": {"wavelength_nm": 450, "reflectance_percent": 47}, "interband_ε2": {"0.5 eV": 69, "0.75 eV": 35, "1 eV": 30, "1.25 eV": 29, "1.5 eV": 17, "2 eV": 15, "3 eV": 18, "5 eV": 16}, "plasmonic_quality_−ε1/ε2_at_633_nm": 0.2, "colour_CIELAB": {"L*": 76, "a*": 2, "b*": 3, "C*": 4}, "sunlight_absorbed_by_an_opaque_piece_percent": 33, "daylight_through_a_10_nm_film_percent": 28, "width_of_hyperbolic_range_eV": 0.0, "absorption_of_a_small_sphere_in_water_um2_per_um3": {"400 to 700 nm": 14, "700 to 1350 nm": 4.0}, "mean_interband_ε2_from_800_to_2500_nm": 33}, "ground_state": {"method": "r²SCAN", "program": "dft", "energy_above_hull_meV_per_atom": 41, "magnetic_order": "none"}, "notes_on_the_results": {"notes": ["The free electrons' plasma energy is 6.90 eV (7.4 across c and 5.8 along c). The plasmon is given for light polarised across c, where the crystal conducts best. That polarisation's ε₁ first rises through zero at 2.27 eV, but with an ε₂ of 16 that is too damped to count as a plasmon. The lowest zero that is sharp, or has little loss, is the plasmon at 14.77 eV.", "Up to 8 eV, the mean ε₂ of the transitions between bands has a local peak of 22 at 4.2 eV. For light polarised across c, the ε₂ of the transitions between bands is already over 1 at 0.3 eV, the lowest energy that is looked at, so no onset is given. A clear window, in which it stays under 1 just above the plasmon, is looked for only where the plasmon lies under 5 eV.", "The absorption of a small sphere of it in water has no strong, clear peak between 0.5 and 5 eV, but rises to 33 μm² per μm³ by 5 eV. The sphere's plasmon needs ε₁ near −3.5 and a small ε₂.", "From 2.16 eV to 2.26 eV, ε₁ is negative for one polarisation and positive for another. But to count as hyperbolic it has to be larger in size than ε₂ in both, and no such range is 0.05 eV wide. Within that stretch it comes nearest at 2.21 eV, where ε is −0.44 + 16i across c and 0.45 + 16i along c."]}, "run_times": {"this_property": ["r²SCAN single point with independent-particle optics (10 atoms, 392 k-points, 178 bands, k·p interpolation between the k-points): 2.8 min on 4 vCPUs (AMD EPYC)."]}}